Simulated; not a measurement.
{"formula": "Y3IrO6", "space_group": "R-3", "property": "point defect", "of": {"defect": "Zr on Y's site"}, "method": {"name": "HSE06 supercell at one k-point, with the atoms held where r²SCAN left them after a search in PBEsol, and corrected for its size", "program": "VASP 6.6.1, with our DFT code for the band gap and the permittivities, and pydefect 0.10.1 for the correction", "known_error": "Twenty donors' levels were 0.13 eV from measured ones on average, but the eight deeper than 0.1 eV were 0.3 off and the worst 1.2."}, "notes": ["Charges from +1 to −1 were calculated, in a supercell of 60 atoms whose images lie 9.7 Å apart. There, at one mean-value k-point, away from Γ, VASP relaxed eleven defect structures with PBEsol, and then, with r²SCAN, the best at each charge that the defect held. A relaxation stops, often at its first step in the second functional, once it is predicted to gain under 4 meV more in the first or 8 meV in the second, and that gain is counted. One that runs out of steps may have up to 50 meV left. The size correction (after Kumagai and Oba) uses a static permittivity of 13.2 to 13.6 by axis.", "Where Zr has a partly filled d or f shell, its levels are less sure, since its structures and spins come from semilocal functionals, and a hybrid too can misplace such a shell.", "Each charge's spin was chosen at a k-point that splits degenerate levels, and in PBEsol unless another came close there, so a higher one may be the true one. Only the nearest neighbours are listed, so longer bonds may be left out.", "In such a compound of Ir, HSE06's gap may be too wide as well as too narrow, and the levels' depths err with it.", "The remaining notes are on the crystal's structure and ground state.", "In our tests on compounds of Rh, Ir, Pd, Pt or Au with oxygen or a halogen, the gap in r²SCAN was typically 30 to 50% narrower than HSE06's, which may itself be too wide.", "With spin–orbit coupling a gap in r²SCAN is usually too narrow, so it needn't be nearer the real one than the gap without."], "caution": "Some of these results are doubtful; see the notes after them.", "values": {"host_band_gap_eV": 3.85, "stable_charges": null, "transition_levels": [{"charges": "+1/-1", "above_valence_band_eV": null, "below_conduction_band_eV": null}]}, "structure": {"cell": {"a": 9.669, "c": 9.996}, "sites": [["Y", "18f", 0.0464, 0.267, 0.1865], ["Ir", "3a", 0, 0, 0], ["Ir", "3b", 0, 0, 0.5], ["O", "18f", 0.0305, 0.197, 0.8939], ["O", "18f", 0.0366, 0.2094, 0.4017]], "relaxed_in": "r²SCAN", "starting_structure": "a calculated one from the Alexandria database"}, "ground_state": {"method": "r²SCAN", "program": "our DFT code", "energy_above_hull_meV_per_atom": 78, "magnetic_order": "none"}, "notes_on_the_results": {"notes": ["VASP then ran HSE06 on three of the defect's structures and on the perfect cell, with the atoms held. Those are the states that were stable in r²SCAN or might become so, with any other spin that lay lowest in PBEsol but that neither of the two could hold, and the hybrid hasn't tested any other charge. The valence-band top is the perfect cell's highest level, moved by r²SCAN's step from its k-point to the true top, and the gap of 3.9 eV is HSE06's by our DFT code. These values leave out spin–orbit coupling, which narrows the ground state's gap by 0.21 eV.", "The study in r²SCAN has these doubts. At a charge of −1, but for the move of the conduction-band bottom to HSE06's, electrons are bound hardly more deeply than in the perfect crystal, if at all, and may lie on the host. So that charge isn't counted. Whether a charge more negative than +1 is stable isn't known, since that turns on an energy that this method can't give. The hybrid ran only on its structures, so a level beside a charge of −1 isn't settled here either.", "As the Fermi level rises through the gap, the defect's charge seems to go from +1 to −1. (+1/−1) isn't settled, and came out 2.23 eV above the valence-band top and 1.62 eV below the conduction-band bottom. It takes more than one electron at once, but there the charge 0 lies 0.00 eV higher, so near that a negative U isn't shown.", "Counting from the valence-band top, the study from r²SCAN's energies, in the same gap, has (+1/−1) at 2.18 eV. Not all of that study's levels are settled.", "At a charge of +1, it has 6 O at 2.05 to 2.20 Å, where Y had 6 O at 2.21 to 2.33 Å. At a charge of −1, it has 6 O at 1.93 to 2.25 Å, where Y had 6 O at 2.21 to 2.33 Å."]}, "run_times": {"this_property": ["Our DFT code, r²SCAN single point (20 atoms, 54 k-points): 11 s on 4 vCPUs (Intel Xeon 6975P-C).", "Our DFT code, HSE06 single point with band energies (20 atoms, 54 k-points, bands at 1 k-point): 72 s on 16 vCPUs (AMD EPYC).", "Our DFT code, r²SCAN single point with band energies (20 atoms, 81 k-points, bands at 4 k-points): 7 s on 4 vCPUs (AMD EPYC).", "Our DFT code, r²SCAN DFPT Γ-point phonons, permittivity and Born charges with their ground state (20 atoms, 54 k-points, further k-points of its own for the field's response): 2.7 min on 4 vCPUs (Intel Xeon 6975P-C).", "pydefect, finite-size charge corrections, 12 runs: 1 to 2 s each on 4 vCPUs, summing to 23 s.", "Its runs, timed or not, include those on the perfect crystal, and the semilocal search for the defect's structures."]}}